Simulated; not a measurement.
{"formula": "FrZnNiF6", "space_group": "Imma", "property": "band gap", "method": {"name": "HSE06, without phonons or spin–orbit coupling, but for the values that name the coupling", "program": "dft", "known_error": "In our tests on 44 magnetic insulators of 3d metals, HSE06 missed the measured gap, mostly an edge of absorption, by 0.7 eV on average, and was usually too wide."}, "notes": ["Whether the gap is direct is judged in the zone of the magnetic cell, which is twice as large as the crystal's primitive cell and folds its bands.", "Excitations within a partly filled d shell can absorb light far below this gap.", "That is with the moments along c, and is only an estimate, since a magnet's band edges may be other states in the two methods.", "The remaining notes are on the crystal's structure and ground state.", "Nearly all the compounds of Fr from which the hull is built are copies of like elements' compounds, so a missing competing phase is likelier than usual.", "r²SCAN+U can choose the wrong magnetic order, or give one to a crystal that really has none."], "structure": {"cell": {"a": 7.151, "b": 7.479, "c": 10.137}, "sites": [["Fr", "4e", 0, 0.25, 0.6287], ["Zn", "4c", 0.25, 0.25, 0.25], ["Ni", "4a", 0, 0, 0], ["F", "4e", 0, 0.25, 0.3252], ["F", "4e", 0, 0.25, 0.9358], ["F", "16j", 0.1821, 0.0505, 0.1207]], "relaxed_in": "r²SCAN+U (U = 2.4 eV on Ni)", "starting_structure": "a guess, made by putting other elements into another crystal's structure, with its cell estimated from like compounds, by learned potentials and a fit to DFT's volumes"}, "values": {"band_gap_eV": 2.94, "gap_type": "indirect", "least_direct_gap_eV": 2.98, "band_gap_with_spin_orbit_eV": 2.94, "sizes_of_the_largest_moments_within_atomic_spheres_μB": {"Ni": 0.86}}, "ground_state": {"method": "r²SCAN+U", "program": "dft", "energy_above_hull_meV_per_atom": 1, "band_gap_eV": 1.11, "band_gap_with_spin_orbit_eV": 1.11, "magnetic_order": "antiferromagnetic"}, "notes_on_the_results": {"notes": ["Spin–orbit coupling doesn't change the gap in r²SCAN+U on this structure, and so is taken not to change HSE06's."]}, "run_times": {"this_property": ["HSE06 single point with band energies (36 atoms, 8 k-points, bands at 2 k-points, spin-polarised): 59 s on 32 vCPUs (Intel Xeon)."]}}